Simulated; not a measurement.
{"formula": "V4CrAl", "space_group": "C2/m", "property": "orbital make-up of the electronic states", "method": {"name": "r²SCAN, with Löwdin's projections of the states", "program": "our DFT code", "known_error": "In our tests on 61 crystals, our DFT code and VASP agreed within 0.05 eV on a centre and 1 point on a share nine times in ten, but another choice of orbitals often changes a share by 10 to 60% of itself, and typically moves a centre by 0.1 eV, or by 0.3 for an early metal's d and 0.7 for a metal's p."}, "notes": ["Our DFT code projects the states on free atoms' orbitals, made orthogonal by Löwdin's method, and our own script averages over energy, so counts and shares are approximate.", "A shell's centre is the mean energy of the middle 80% of its filled states, over all its element's atoms, and its marks are the means around their 10% and 90% points. Its count includes its share of the bonds, so a formally empty shell has one too.", "Energies are from the Fermi level, and states are counted down to −17 eV. A shell may have gaps between its marks, so its centre is a mean and needn't be a level. Weight in a distant band can pull a mark far out, and the centre too.", "Densities of states are of both spins, and are converged to about 5%, except beside narrow peaks and in dips. Those at the Fermi level are averaged over about 0.1 eV, so beside a steep edge they take in its tail.", "The rest of the states lies in shells that aren't named, such as most elements' outer s, or in no orbital, as between the atoms. Most metals' empty p shells aren't projected on, so their neighbours' counts and shares take in part of that weight.", "The remaining notes are on the crystal's structure and ground state.", "r²SCAN puts the magnetic metals Cr, Fe and Co too low in energy beside many of their compounds, so one that has been made can seem unstable, most of all where that element is among its competing phases.", "r²SCAN can give a metal moments that are too large, or that the real one lacks, and can choose the wrong order."], "values": {"filled_shells": {"V 3d": {"electrons_per_atom": 4.0, "centre_eV": -1.58, "lower_mark_eV": -3.3, "upper_mark_eV": -0.4}, "Cr 3d": {"electrons_per_atom": 5.1, "centre_eV": -1.91, "lower_mark_eV": -3.3, "upper_mark_eV": -0.5}, "Al 3p": {"electrons_per_atom": 2.6, "centre_eV": -2.88, "lower_mark_eV": -4.8, "upper_mark_eV": -0.8}}, "states_at_the_fermi_level_per_eV_per_atom": 0.72, "mean_states_per_eV_per_atom_in_ranges_from_the_fermi_level": {"−1.5 to 0 eV": 1.2, "−0.3 to 0 eV": 0.95, "0 to 0.3 eV": 0.81, "0 to 1.5 eV": 0.78}, "shares_at_the_fermi_level_percent": {"V 3d": 68, "Cr 3d": 17, "Al 3p": 4, "the rest": 11}, "states_at_the_fermi_level_per_eV_per_atom_of_its_element": {"V 3d": 0.74, "Cr 3d": 0.73, "Al 3p": 0.19}}, "structure": {"cell": {"a": 8.978, "b": 4.234, "c": 5.231, "beta": 124.66}, "sites": [["V", "4i", 0.3244, 0, 0.1521], ["V", "4i", 0.3424, 0, 0.6593], ["Cr", "2a", 0, 0, 0], ["Al", "2c", 0, 0, 0.5]], "relaxed_in": "r²SCAN", "starting_structure": "a calculated one from the Alexandria database"}, "ground_state": {"method": "r²SCAN", "program": "our DFT code", "energy_above_hull_meV_per_atom": 107, "magnetic_order": "antiferromagnetic"}, "notes_on_the_results": {"notes": ["Within 1.5 eV of the Fermi level the density of states, per eV and atom and averaged over about 0.1 eV, is highest (1.74) at −0.95 eV. It stays above half of that from −2.83 to −0.08 eV, which reaches beyond those 1.5 eV. Within 1.5 eV of the Fermi level it is lowest (0.57) at +1.20 eV."]}, "run_times": {"this_property": ["Our DFT code, r²SCAN single point with density of states (12 atoms, 9×9×9 k-mesh, 17×17×17 k-mesh for the density of states, spin-polarised): 3.2 min on 16 vCPUs (Intel Xeon)."]}}